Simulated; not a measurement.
{"formula": "La2Al2Ge", "space_group": "Cmcm", "property": "electron–phonon coupling and superconductivity", "method": {"name": "An attempt at harmonic phonons and their coupling to the electrons by linear response in r²SCAN, without spin–orbit coupling, and then at the isotropic Eliashberg equations, with an assumed μ* of 0.13, the conventional value (arXiv:cond-mat/9604124), which we take at the phonons' root mean square energy", "program": "dft", "known_error": "In our tests on 39 superconductors it gave 0.3 to 5.5 times the measured transition temperature, and typically 1.3 times, on 20 its λ was typically 1.5 times the value inferred from experiment, and a few metals that hardly superconduct, or don't, got transitions of up to 12 K."}, "notes": ["The DFT code relaxed the crystal again in r²SCAN, where its volume is the same. Linear response gave its harmonic phonons and their coupling to the electrons, on a mesh that stands for a supercell 12 Å wide. The electrons' smearing of 0.4 eV, with which the phonons were calculated, can hide a weak charge-density wave. For the sums over the Fermi surface, the phonons and their coupling were interpolated onto a much denser mesh.", "The remaining notes are on the crystal's structure and ground state.", "r²SCAN can give a metal moments that are too large, or that the real one lacks, and can choose the wrong order."], "caution": "Some of these results are doubtful; see the notes after them.", "values": {"electron_phonon_coupling_lambda": null, "superconducting_temperature_K": null}, "structure": {"cell": {"a": 4.17, "b": 27.106, "c": 4.58}, "sites": [["La", "4c", 0, 0.0745, 0.25], ["La", "4c", 0, 0.705, 0.25], ["Al", "4c", 0, 0.3814, 0.25], ["Al", "4c", 0, 0.4766, 0.25], ["Ge", "4c", 0, 0.8268, 0.25]], "relaxed_in": "r²SCAN", "starting_structure": "a calculated one from the Materials Project"}, "ground_state": {"method": "r²SCAN", "program": "dft", "energy_above_hull_meV_per_atom": 2, "magnetic_order": "ferromagnetic", "kind_of_order_is_decided_in_this_method": false}, "notes_on_the_results": {"notes": ["No value is given. The ground state has moments, which a run in PBEsol didn't keep, and this calculation is of the crystal without them.", "The run for the linear response has 2.8 times as many states at the Fermi level as the ground state's, so its coupling could be that of another state. Relaxed again, its volume is the same. The run's numbers follow all the same. They may be far off.", "Coupling: λ = 0.71, with 1.12 states per eV per atom at r²SCAN's Fermi level. The density of states is averaged over much less than 0.1 eV, and a mean over that range differs from it. The phonons that couple have a logarithmic mean of 11.6 meV and a root mean square of 14.5 meV, so λ⟨ω²⟩ = 150 meV². That product goes inversely as the mass of the atoms that move, so it weighs light atoms most, and compares the strength of scattering only between crystals of like masses. The highest phonon is 45.7 meV.", "Phonons under 11.2 meV give half of λ. By wavevector, the 42% of the zone that couples most strongly gives half. The three lowest of the 30 branches give 33%. By the atoms that move, La gives 0.44, Al gives 0.14 and Ge gives 0.14.", "Transition: the isotropic Eliashberg equations give 3.5 K with an assumed repulsion of μ* = 0.13 at the phonons' root mean square energy, 4.7 K with 0.10 and 2.5 K with 0.16. McMillan's formula gives 3.8 K, and Allen and Dynes's 3.9 K.", "The anisotropic equations, which let the gap vary over the Fermi surface as it can in a clean crystal, and follow the density of states away from the Fermi level, give 3.8 K. At a quarter of that temperature, the middle 90% of the states at the Fermi level have gaps of 0.44 to 0.70 meV, a spread of 47% of their mean.", "The coupling makes the electrons 1 + λ = 1.71 times as heavy, and with that their heat capacity over the temperature is γ = 22.64 mJ/(mol K²) per formula unit. The bands alone give a plasma energy of E = 2.7 eV and a Fermi speed of v = 0.25 × 10⁶ m/s, in the mean over directions. Without defects, the London penetration depth is then ħc√(1 + λ)/E = 97 nm. Mitrović's fit gives a superconducting gap of Δ = 0.547 meV for the isotropic transition, and so a coherence length of ħv/(πΔ(1 + λ)) = 55.8 nm.", "With an eighth of the points on the mesh for the Fermi surface, λ comes out 3% lower, and the transition 0.3 K lower. The full mesh's density of states is within 3% of the converged one. The phonons' own mesh wasn't refined. The phonons were calculated directly at none of the wavevectors that would double the primitive cell, so an instability there could be missed.", "The Fermi level lies on a narrow peak, where the density of states is 74% above its mean over about 0.2 eV either way. The smeared phonons don't feel that peak, and scattering would wash it out, so λ may be too high. Spin fluctuations are left out, and if they are strong here they would lower the transition, or remove it.", "The remaining notes are on the crystal's structure and ground state.", "The magnetic order is undecided, since the lowest states are too close to rank with confidence."]}, "run_times": {"this_property": ["r²SCAN single point, 2 runs (10 atoms): 8 s (48 k-points) and 26 s (432 k-points) on 4 vCPUs (Intel Xeon).", "r²SCAN relaxation (10 atoms, 160 k-points, 5 steps): 28 s on 4 vCPUs (Intel Xeon 6975P-C).", "r²SCAN DFPT electron–phonon coupling with its ground state, Boltzmann resistivity and Eliashberg equations (10 atoms, 243 k-points, 9-point q-mesh, 4,608-point fine k- and q-mesh): 3.3 h on 60 vCPUs (Intel Xeon).", "Together these used 196 vCPU-hours."]}}